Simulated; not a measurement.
{"formula": "Y8Cu7MgO20", "space_group": "P1", "property": "refractive index and optical absorption", "method": {"name": "r²SCAN by independent particles, moved to HSE06's gap, without excitons, local fields, phonons or spin–orbit coupling", "program": "dft", "known_error": "We have no test on magnets, and in our tests on 54 other crystals with direct gaps over 1.2 eV, it missed the refractive index measured below the gap by 3% on average."}, "notes": ["The onsets share the error of HSE06's gap. In our tests on nine magnetic oxides of copper, HSE06's gap was always wider than the measured one, by 1.4 eV on average.", "Coordinates of k are in the reciprocal axes of the conventional cell.", "The remaining notes are on the crystal's structure and ground state.", "r²SCAN can choose the wrong magnetic order, or give one to a crystal that really has none."], "caution": "Some of these results are doubtful; see the notes after them.", "values": {"refractive_index_at_long_wavelengths": 1.94, "electronic_permittivity": 3.78, "refractive_index_at_589_nm": 1.99, "refractive_index_at_589_nm_by_polarisation": {"at 7° from a": 1.93, "along c": 2.01, "nearly perpendicular to the ac plane": 2.03}, "birefringence_at_long_wavelengths": 0.08, "birefringence_at_589_nm": 0.099, "abbe_number": 26, "onset_of_direct_absorption_at_1_per_μm_eV": 3.56, "onset_above_band_gap_eV": 0.4, "onset_of_direct_absorption_at_10_per_μm_eV": 4.27, "direct_absorption_at_589_nm_per_μm": 0, "efficiency_of_an_ideal_solar_cell_0.5_μm_thick_by_direct_absorption_percent": 1.6}, "structure": {"cell": {"a": 3.496, "b": 10.795, "c": 12.493, "alpha": 90.37, "beta": 90.09, "gamma": 90.28}, "sites": [["Y", "1a", 0, 0, 0], ["Y", "1a", 0.0035, 0.1671, 0.6753], ["Y", "1a", 0.0369, 0.6681, 0.6698], ["Y", "1a", 0.0386, 0.5013, 0.0074], ["Y", "1a", 0.496, 0.4152, 0.5036], ["Y", "1a", 0.4893, 0.2475, 0.177], ["Y", "1a", 0.553, 0.7502, 0.1746], ["Y", "1a", 0.549, 0.9155, 0.5034], ["Cu", "1a", 0.1123, 0.9687, 0.2866], ["Cu", "1a", 0.1154, 0.6963, 0.3888], ["Cu", "1a", 0.4395, 0.2222, 0.8903], ["Cu", "1a", 0.4407, 0.9464, 0.7842], ["Cu", "1a", 0.6121, 0.4516, 0.7882], ["Cu", "1a", 0.9277, 0.1952, 0.3915], ["Cu", "1a", 0.9318, 0.4689, 0.2879], ["Mg", "1a", 0.5241, 0.7104, 0.885], ["O", "1a", -0.0017, 0.5312, 0.4382], ["O", "1a", -0.0023, 0.3804, 0.15], ["O", "1a", -0.0013, 0.6061, 0.8456], ["O", "1a", 0.049, 0.8829, 0.1466], ["O", "1a", 0.0437, 0.7837, 0.5247], ["O", "1a", 0.0502, 0.0306, 0.4363], ["O", "1a", 0.0533, 0.6335, 0.2407], ["O", "1a", 0.1312, 0.0842, 0.8379], ["O", "1a", 0.4273, 0.8338, 0.3379], ["O", "1a", 0.5057, 0.2839, 0.7416], ["O", "1a", 0.5047, 0.1358, 0.0277], ["O", "1a", 0.5033, 0.8857, 0.9328], ["O", "1a", 0.5084, 0.0361, 0.6478], ["O", "1a", 0.5357, 0.6299, 0.0316], ["O", "1a", 0.537, 0.7817, 0.7306], ["O", "1a", 0.5422, 0.5311, 0.6522], ["O", "1a", 0.5507, 0.3911, 0.9325], ["O", "1a", 0.6198, 0.3326, 0.3402], ["O", "1a", 0.9853, 0.1333, 0.2419], ["O", "1a", 0.9986, 0.2833, 0.5294]], "relaxed_in": "r²SCAN", "starting_structure": "a calculated one from the Materials Project"}, "ground_state": {"method": "r²SCAN", "program": "dft", "energy_above_hull_meV_per_atom": 41, "magnetic_order": "ferrimagnetic", "kind_of_order_is_decided_in_this_method": false}, "notes_on_the_results": {"notes": ["Every transition is moved up by 2.09 eV, which makes the least direct gap 3.19 eV, as in HSE06. The band gap in HSE06 is 3.16 eV, and without a phonon or the flip of a spin nothing is absorbed between the two.", "The transition across r²SCAN's least direct gap, at the zone-boundary point k = (0, 0.5, −0.5), is forbidden or nearly so: its Kane energy 2|p|²/m is under 0.01 eV. No transition at that point up to 3.0 eV higher has a mean Kane energy of 1 eV.", "Direct absorption that is under 1 per μm, but can still matter in a thick piece, begins at the least direct gap of 3.19 eV.", "Some polarisation reaches 1 per μm at 3.26 eV, and at 3.88 eV all of them do, a spread of 0.62 eV. The first polarisation lies at 7° from c and the last at 37° from a, 82° apart. In between, the strongest absorption falls back to 0.97 per μm, at 3.48 eV.", "Up to 10 eV, the mean ε₂, smoothed by 0.1 eV, has peaks of 2.2 at 4.7 eV and 1.5 at 5.9 eV.", "Sunlight (AM1.5G) offers 1.2 mA/cm² above the band gap of 3.16 eV, of which a film 500 nm thick on a mirror, with no reflection at its front, absorbs 0.6. With only the radiative loss of a perfect absorber with that gap, a film's efficiency would be 1.6%. That is as uncertain as the absorption near the edge.", "The shift exceeds the gap that it corrects, so the strength of the absorption near the edge is uncertain. Where that absorption is strong, the index is uncertain too, even at long wavelengths. In a magnet one shift for all transitions is crude, and those within an ion's own shell, which colour many such crystals, are missing.", "The remaining notes are on the crystal's structure and ground state.", "The magnetic order is undecided, since the lowest states are too close to rank with confidence.", "Without a U, the gap in r²SCAN of a compound with moments on an open d shell can be several times too narrow."]}, "run_times": {"this_property": ["HSE06 single point with band energies (36 atoms, 20 k-points, bands at 5 k-points, spin-polarised): 4.2 min on 32 vCPUs (Intel Xeon).", "r²SCAN single point with independent-particle optics (36 atoms, 96 k-points, 48-point k-mesh for the optics, 319 bands, k·p interpolation between the k-points, spin-polarised): 11 min on 16 vCPUs (Intel Xeon).", "r²SCAN single point with independent-particle optics (36 atoms, 96 k-points, 1 k-point for the optics, 86 empty bands, spin-polarised): 6.2 min on 16 vCPUs (Intel Xeon).", "Together these used 6.7 vCPU-hours."]}}